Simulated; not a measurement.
{"material": "CaSi on InGaAs₂(001)", "family": "semiconductors under one contact", "design": {"semiconductor": "InGaAs2", "face": "(001)", "contact": "CaSi"}, "name": "CaSi on InGaAs₂(001)", "semiconductor": "InGaAs2", "semiconductor_face": "(001)", "contact": "CaSi", "contact_structure": "CrB type", "contact_space_group": "Cmcm", "spin": "none, so any magnetic order is left out", "terminating_element": null, "segregated_element": null, "method": "Periodic cells of alternating semiconductor and contact, each with two interfaces and its own orientation of the contact, which takes the strain. The learned potential PET-MAD chose each cell's endings and arrangement. Our DFT code then relaxed all but the semiconductor's middle in r²SCAN (PAW, 480 eV). A barrier joins r²SCAN's Fermi level to the bulk's HSE06 band edges through the electrostatic potential in that middle, with spin–orbit coupling in the valence edge. It and the interface energy are means of the cell's two interfaces. The interface energy is against the bulk semiconductor and the strained contact, whose strain energy is the learned potential's, at the chemical potentials given, which are in the middle of any range that is left free, and against the pure element for any added atoms. That with no reservoir has each cell at the potentials that favour it least, of those that the two crystals allow with the difference between the two mixed elements held as given. A relaxation has settled once its forces are under 0.12 eV/Å and the next step promises under 0.03 eV, or once they are under 0.35 eV/Å and two steps have gained under 0.03 eV.", "check_against_measurements": {"summary": "The calculated electron barriers were compared with 84 published values, for cleanly laid metals and a few silicides on 16 semiconductors, and their difference between two semiconductors under one contact was 0.42 eV off (root mean square), or 0.38 eV without two partly finished cases. Diamond, SiC, GaN and ZnO were then set aside, as their barriers had been 0.6 to 1.2 eV off in separate checks of changing the contact, and on the other eleven it was 0.30 eV off, against 0.58 eV for predicting none, with barriers that were 0.16 eV too low on average, and nearly 0.4 eV on ZnS, ZnTe and CdTe. The difference between two contacts on one III–V crystal was worse than predicting none, and so was that between two nitrides or other such compounds on Si or Ge. On Ge, counting a later comparison, six of the seven contacts that were calculated under 0.35 eV measure 0.49 to 0.60. The ordered alloys, InAs, GaSb, AlSb, AlP, BP, BAs, BeTe, CdSe, the polar faces of CdS, compound contacts on any of these but Si and Ge, hole barriers, interface energies and the effect of changing the face are unchecked.", "properties": {"electron barrier": {"bar": "missed, with an error in a change of 0.42 eV, against a bar of 0.40 and 1.50 for predicting no change, once two partly finished cases are counted", "least_change_taken_as_resolved": "0.45 eV"}}, "failed": {"a barrier's change between two contacts on one III–V crystal": "an error in a change of 0.22 eV, against a bar of 0.40 and 0.17 for predicting no change", "a barrier's change between two nitrides or other such compounds on Si or Ge": "an error in a change of 0.36 eV, against a bar of 0.40 and 0.26 for predicting no change"}}, "notes": ["arsenic's chemical potential is against its layers as r²SCAN relaxed them, which lie much further apart than in grey arsenic", "every interface is clean and at 0 K; the search lets the outer 3 to 4 Å of each crystal mix, which for a reactive metal can take up most or all of the contact, as that may be only 11 Å thick", "the search is short and can miss the lowest arrangement, and the barriers have no image lowering or band bending", "the k-mesh is shifted to leave out the zone's centre, so states at a band's very edge aren't sampled; a negative barrier means that the Fermi level lies in the band, and its size is rough", "VASP supplied the band edges' small steps from the k-mesh to the true extrema, and the spin–orbit shift", "the two mixed elements' chemical potentials differ as the energies of formation of InAs and GaAs do, or as nearly as the contact allows", "InGaAs₂ is an ordered crystal, which stands for the alloy with equal parts"], "caution": "Some of these results are doubtful; see the notes after them.", "electron_barrier_eV": -0.37, "hole_barrier_eV": 0.89, "hse06_band_gap_eV": 0.52, "interface_energy_J_per_m2": null, "interface_energy_with_no_reservoir_J_per_m2": null, "values_are": "means over the cells", "cells_without_a_result": 0, "barrier_standard_error_eV": 0.11, "barrier_standard_error_is": "from the difference between a cell's two interfaces", "chemical_potentials_against_the_elements_eV": {"In": -0.36, "Ga": -0.49, "As": -0.36, "Ca": -0.61, "Si": -0.61}, "cells": [{"contact_face": "(110)", "contact_strains_percent": [1.1, 0.4], "area_angstrom2": 69.0, "formula": "As37Ca26Ga16In16Si18", "electron_barrier_eV": -0.48, "hole_barrier_eV": 1.0, "interface_energy_J_per_m2": null, "rough_electron_barriers_at_the_semiconductors_upper_and_lower_faces_from_the_field_in_its_middle_eV": [-0.3, -0.65], "k_mesh": [4, 2, 1], "largest_force_eV_per_angstrom": 0.109, "relaxation_settled": true, "thickest_mixed_layer_angstrom": 4.6, "contact_atoms": 44, "contact_atoms_over_3.6_angstrom_from_the_semiconductors": 24, "structure_from_the_learned_potential": {"lattice_angstrom": [[4.154, 4.154, 0.0], [-8.308, 8.308, 0.0], [-2.29, 0.945, 40.981]], "species": ["Si", "Si", "Si", "Si", "Si", "Si", "As", "Ca", "Ca", "Ca", "Ca", "Ca", "Ca", "As", "As", "As", "As", "Ca", "In", "In", "In", "In", "As", "As", "As", "As", "Ga", "Ga", "Ga", "Ga", "As", "As", "As", "As", "In", "In", "In", "In", "As", "As", "As", "As", "Ga", "Ga", "Ga", "Ga", "As", "As", "As", "As", "In", "In", "In", "In", "As", "As", "As", "As", "Ga", "Ga", "Ga", "Ga", "As", "As", "As", "As", "In", "In", "In", "In", "As", "As", "As", "As", "Ga", "Ga", "Ga", "Ca", "Ca", "Ca", "As", "As", "As", "Ca", "As", "Ga", "Ca", "Ca", "Ca", "Si", "Si", "Si", "Si", "Si", "Si", "Ca", "Ca", "Ca", "Ca", "Ca", "Ca", "Si", "Si", "Si", "Si", "Si", "Si", "Ca", "Ca", "Ca", "Ca", "Ca", "Ca"], "cartesian_positions_angstrom": [[-1.854, 2.703, -16.719], [-7.216, 8.143, -16.562], [-4.57, 5.422, -16.48], [0.004, 7.221, -16.003], [-2.719, 10.002, -15.821], [3.225, 4.924, -15.65], [1.537, 3.248, -15.392], [-2.003, 5.026, -14.917], [-4.792, 7.974, -14.684], [1.033, 5.696, -13.676], [-4.216, 11.25, -13.474], [-0.788, 8.933, -13.273], [0.249, 2.272, -12.969], [-2.688, 6.935, -12.897], [-2.143, 3.742, -12.148], [-6.116, 8.709, -12.126], [2.221, 4.117, -11.696], [-3.751, 8.302, -10.72], [-6.172, 6.402, -10.656], [-1.993, 5.751, -10.532], [2.09, 6.142, -10.151], [2.097, 2.162, -10.042], [-4.134, 6.228, -8.806], [-0.082, 6.21, -8.736], [-3.988, 10.423, -8.654], [-0.014, 2.091, -8.554], [-0.056, 8.315, -7.368], [-4.085, 8.299, -7.297], [0.015, 0.004, -7.225], [-0.035, 4.192, -7.254], [-2.051, 8.308, -5.927], [-6.18, 8.302, -5.94], [2.063, 4.156, -5.919], [-2.135, 4.16, -5.958], [-2.077, 6.231, -4.323], [-6.231, 6.231, -4.323], [2.077, 2.077, -4.323], [2.077, 6.231, -4.323], [0.0, 6.231, -2.726], [-4.154, 6.231, -2.726], [-4.154, 10.385, -2.726], [0.0, 2.077, -2.726], [0.0, 8.308, -1.363], [-4.154, 8.308, -1.363], [0.0, 0.0, -1.363], [0.0, 4.154, -1.363], [-2.077, 8.308, 0.0], [-6.231, 8.308, 0.0], [2.077, 4.154, 0.0], [-2.077, 4.154, 0.0], [-2.077, 6.231, 1.597], [-6.231, 6.231, 1.597], [2.077, 2.077, 1.597], [2.077, 6.231, 1.597], [0.0, 6.231, 3.195], [-4.154, 6.231, 3.195], [-4.154, 10.385, 3.195], [0.0, 2.077, 3.195], [0.0, 8.308, 4.557], [-4.154, 8.308, 4.557], [0.0, 0.0, 4.557], [0.0, 4.154, 4.557], [-2.076, 8.359, 5.913], [-6.24, 8.282, 5.939], [2.085, 4.124, 5.973], [-2.076, 4.133, 5.899], [-2.155, 6.247, 7.408], [-2.023, 2.094, 7.522], [-6.187, 10.323, 7.579], [-2.165, 10.382, 7.588], [-0.049, 6.179, 9.059], [-4.117, 6.295, 9.121], [0.009, 2.042, 9.262], [-4.202, 10.159, 9.342], [-3.453, 4.152, 10.184], [3.292, 3.974, 10.284], [0.745, 4.198, 10.414], [-6.107, 7.0, 11.081], [-1.946, 6.29, 11.348], [-1.778, 2.36, 11.804], [-0.777, 8.779, 12.459], [-4.266, 12.235, 12.678], [0.069, 4.58, 12.84], [1.669, 1.972, 13.218], [-4.541, 8.115, 13.864], [-3.723, 5.841, 14.206], [-2.826, 10.384, 14.543], [-0.44, 7.042, 14.764], [2.473, 4.664, 14.972], [0.4, 2.479, 16.144], [-2.454, 5.234, 16.196], [-5.186, 8.061, 16.22], [-2.011, 2.906, 16.642], [-4.828, 5.621, 16.709], [-7.538, 8.446, 16.744], [-5.437, 10.568, 17.923], [0.095, 4.971, 17.935], [-2.692, 7.777, 17.922], [-0.448, 1.682, 19.072], [-3.259, 4.411, 19.1], [-6.022, 7.224, 19.118], [1.627, 3.757, 20.308], [-1.167, 6.501, 20.265], [-3.933, 9.298, 20.312], [-6.282, 9.728, 20.914], [-0.714, 4.172, 20.906], [-3.514, 6.932, 20.863], [-4.204, 11.798, 22.121], [1.385, 6.253, 22.085], [-1.448, 9.018, 22.061], [0.761, 2.962, 23.405], [-1.954, 5.636, 23.304], [-4.776, 8.466, 23.255]]}, "structure_relaxed_in_r2scan": {"lattice_angstrom": [[4.154, 4.154, 0.0], [-8.308, 8.308, 0.0], [-2.23, 0.969, 41.002]], "species": ["Si", "Si", "Si", "Si", "Si", "Si", "As", "Ca", "Ca", "Ca", "Ca", "Ca", "Ca", "As", "As", "As", "As", "Ca", "In", "In", "In", "In", "As", "As", "As", "As", "Ga", "Ga", "Ga", "Ga", "As", "As", "As", "As", "In", "In", "In", "In", "As", "As", "As", "As", "Ga", "Ga", "Ga", "Ga", "As", "As", "As", "As", "In", "In", "In", "In", "As", "As", "As", "As", "Ga", "Ga", "Ga", "Ga", "As", "As", "As", "As", "In", "In", "In", "In", "As", "As", "As", "As", "Ga", "Ga", "Ga", "Ca", "Ca", "Ca", "As", "As", "As", "Ca", "As", "Ga", "Ca", "Ca", "Ca", "Si", "Si", "Si", "Si", "Si", "Si", "Ca", "Ca", "Ca", "Ca", "Ca", "Ca", "Si", "Si", "Si", "Si", "Si", "Si", "Ca", "Ca", "Ca", "Ca", "Ca", "Ca"], "cartesian_positions_angstrom": [[-1.888, 2.705, -16.806], [-7.237, 8.136, -16.611], [-4.592, 5.401, -16.485], [0.004, 7.215, -15.995], [-2.735, 10.005, -15.822], [3.301, 5.054, -15.576], [1.526, 3.309, -15.367], [-1.957, 4.977, -14.924], [-4.822, 7.982, -14.704], [1.078, 5.7, -13.644], [-4.267, 11.29, -13.512], [-0.783, 8.92, -13.27], [0.279, 2.278, -12.899], [-2.714, 6.933, -12.94], [-2.139, 3.74, -12.094], [-6.184, 8.599, -12.076], [2.211, 4.088, -11.645], [-3.787, 8.29, -10.76], [-6.095, 6.29, -10.589], [-1.956, 5.804, -10.571], [2.083, 6.129, -10.143], [2.094, 2.1, -10.045], [-4.076, 6.251, -8.757], [-0.082, 6.214, -8.717], [-3.984, 10.403, -8.642], [-0.014, 2.079, -8.542], [-0.044, 8.321, -7.359], [-4.082, 8.307, -7.284], [0.008, -0.01, -7.23], [-0.034, 4.186, -7.26], [-2.044, 8.311, -5.91], [-6.188, 8.302, -5.931], [2.058, 4.158, -5.914], [-2.132, 4.156, -5.946], [-2.077, 6.231, -4.323], [-6.231, 6.231, -4.323], [2.077, 2.077, -4.323], [2.077, 6.231, -4.323], [0.0, 6.231, -2.726], [-4.154, 6.231, -2.726], [-4.154, 10.385, -2.726], [0.0, 2.077, -2.726], [0.0, 8.308, -1.363], [-4.154, 8.308, -1.363], [0.0, 0.0, -1.363], [0.0, 4.154, -1.363], [-2.077, 8.308, 0.0], [-6.231, 8.308, 0.0], [2.077, 4.154, 0.0], [-2.077, 4.154, 0.0], [-2.077, 6.231, 1.597], [-6.231, 6.231, 1.597], [2.077, 2.077, 1.597], [2.077, 6.231, 1.597], [0.0, 6.231, 3.195], [-4.154, 6.231, 3.195], [-4.154, 10.385, 3.195], [0.0, 2.077, 3.195], [0.0, 8.308, 4.557], [-4.154, 8.308, 4.557], [0.0, 0.0, 4.557], [0.0, 4.154, 4.557], [-2.077, 8.36, 5.905], [-6.244, 8.275, 5.926], [2.083, 4.139, 5.964], [-2.077, 4.146, 5.876], [-2.144, 6.244, 7.412], [-2.017, 2.124, 7.526], [-6.175, 10.323, 7.558], [-2.158, 10.378, 7.595], [-0.047, 6.21, 9.034], [-4.113, 6.304, 9.094], [0.027, 2.063, 9.233], [-4.209, 10.16, 9.314], [-3.504, 4.167, 10.224], [3.311, 4.0, 10.24], [0.778, 4.224, 10.36], [-6.074, 7.046, 11.043], [-1.926, 6.296, 11.351], [-1.741, 2.383, 11.795], [-0.875, 8.828, 12.455], [-4.269, 12.263, 12.632], [0.129, 4.585, 12.785], [1.697, 1.949, 13.215], [-4.553, 8.174, 13.982], [-3.581, 5.877, 14.083], [-2.771, 10.412, 14.438], [-0.501, 7.05, 14.726], [2.44, 4.642, 14.955], [0.409, 2.446, 16.138], [-2.458, 5.2, 16.184], [-5.247, 7.951, 16.277], [-1.984, 2.906, 16.633], [-4.829, 5.544, 16.696], [-7.578, 8.404, 16.754], [-5.442, 10.52, 17.895], [0.085, 4.962, 17.911], [-2.7, 7.747, 17.884], [-0.447, 1.666, 19.067], [-3.256, 4.394, 19.112], [-6.014, 7.192, 19.11], [1.641, 3.748, 20.313], [-1.173, 6.483, 20.246], [-3.928, 9.282, 20.304], [-6.245, 9.735, 20.922], [-0.686, 4.178, 20.914], [-3.498, 6.946, 20.871], [-4.178, 11.804, 22.141], [1.405, 6.237, 22.12], [-1.43, 9.032, 22.07], [0.784, 2.981, 23.448], [-1.929, 5.646, 23.32], [-4.746, 8.467, 23.296]]}}, {"contact_face": "(001)", "contact_strains_percent": [1.6, -6.8], "area_angstrom2": 69.0, "formula": "As36Ca23Ga16In16Si16", "electron_barrier_eV": -0.27, "hole_barrier_eV": 0.79, "interface_energy_J_per_m2": null, "rough_electron_barriers_at_the_semiconductors_upper_and_lower_faces_from_the_field_in_its_middle_eV": [-0.12, -0.41], "k_mesh": [4, 2, 1], "largest_force_eV_per_angstrom": 0.079, "relaxation_settled": true, "thickest_mixed_layer_angstrom": 5.5, "contact_atoms": 39, "contact_atoms_over_3.6_angstrom_from_the_semiconductors": 18, "structure_from_the_learned_potential": {"lattice_angstrom": [[4.154, 4.154, 0.0], [-8.308, 8.308, 0.0], [-3.472, 3.145, 38.932]], "species": ["Si", "Si", "Ca", "Ca", "Ca", "Si", "As", "Ca", "As", "Ca", "As", "Ca", "As", "Ca", "In", "In", "In", "In", "Ca", "As", "As", "As", "As", "Ga", "Ga", "Ga", "Ga", "As", "As", "As", "As", "In", "In", "In", "In", "As", "As", "As", "As", "Ga", "Ga", "Ga", "Ga", "As", "As", "As", "As", "In", "In", "In", "In", "As", "As", "As", "As", "Ga", "Ga", "Ga", "Ga", "As", "As", "As", "As", "In", "In", "In", "In", "As", "As", "As", "As", "Ga", "Ga", "Ga", "Ca", "As", "Ga", "As", "Ca", "Ca", "As", "As", "Si", "Ca", "Ca", "Ca", "Si", "Si", "Si", "Si", "Si", "Si", "Ca", "Ca", "Ca", "Si", "Si", "Si", "Ca", "Ca", "Ca", "Si", "Si", "Si", "Ca", "Ca", "Ca"], "cartesian_positions_angstrom": [[-3.479, 7.983, -16.012], [0.444, 0.976, -15.84], [-6.357, 6.617, -15.65], [1.694, 3.959, -15.61], [-1.793, 5.531, -15.441], [-0.999, 2.579, -14.698], [0.883, 7.027, -15.466], [-4.204, 8.374, -13.16], [-6.202, 6.166, -12.666], [0.119, 0.249, -12.793], [2.154, 2.395, -12.841], [-4.011, 4.175, -12.903], [-1.996, 6.384, -12.428], [0.039, 4.227, -12.238], [-6.157, 7.313, -10.278], [-2.122, 2.154, -10.466], [-6.167, 10.158, -10.237], [-2.17, 5.05, -10.083], [-2.093, 8.248, -9.938], [-4.19, 6.223, -8.734], [-0.057, 6.186, -8.721], [-4.031, 10.436, -8.732], [-0.03, 2.124, -8.728], [-0.001, 8.26, -7.246], [-4.166, 8.349, -7.26], [0.005, 0.055, -7.338], [0.032, 4.152, -7.298], [-2.087, 8.304, -5.92], [-6.239, 8.314, -5.943], [2.104, 4.153, -5.934], [-2.066, 4.152, -5.934], [-2.077, 6.231, -4.323], [-6.231, 6.231, -4.323], [2.077, 2.077, -4.323], [2.077, 6.231, -4.323], [0.0, 6.231, -2.726], [-4.154, 6.231, -2.726], [-4.154, 10.385, -2.726], [0.0, 2.077, -2.726], [0.0, 8.308, -1.363], [-4.154, 8.308, -1.363], [0.0, 0.0, -1.363], [0.0, 4.154, -1.363], [-2.077, 8.308, 0.0], [-6.231, 8.308, 0.0], [2.077, 4.154, 0.0], [-2.077, 4.154, 0.0], [-2.077, 6.231, 1.597], [-6.231, 6.231, 1.597], [2.077, 2.077, 1.597], [2.077, 6.231, 1.597], [0.0, 6.231, 3.195], [-4.154, 6.231, 3.195], [-4.154, 10.385, 3.195], [0.0, 2.077, 3.195], [0.0, 8.308, 4.557], [-4.154, 8.308, 4.557], [0.0, 0.0, 4.557], [0.0, 4.154, 4.557], [-2.078, 8.311, 5.978], [-6.192, 8.194, 5.924], [2.083, 4.175, 5.892], [-2.122, 4.199, 5.946], [-6.081, 10.34, 7.339], [1.947, 6.248, 7.49], [-2.12, 6.249, 7.611], [-6.05, 6.187, 7.653], [0.085, 2.055, 8.77], [-4.109, 10.447, 9.109], [-0.061, 6.318, 9.189], [-4.122, 6.268, 9.572], [0.088, 4.026, 10.156], [-0.172, 0.153, 10.221], [-4.428, 8.506, 10.546], [-1.673, 6.009, 11.519], [1.988, 4.578, 11.605], [-1.297, 2.755, 11.864], [-6.594, 8.46, 11.86], [-5.166, 5.78, 12.461], [-4.74, 10.985, 12.988], [-3.319, 8.18, 13.028], [-3.293, 3.61, 13.151], [0.496, 1.681, 13.272], [2.334, 5.722, 14.859], [-5.833, 8.351, 14.947], [-1.433, 7.048, 15.056], [-2.917, 9.695, 15.019], [1.275, 2.84, 15.145], [-2.862, 4.429, 15.353], [0.764, 7.021, 17.12], [0.736, 1.463, 17.063], [-3.417, 8.384, 16.978], [-0.516, 4.185, 17.122], [-4.732, 11.139, 17.0], [-4.758, 5.633, 17.146], [-2.938, 4.178, 19.101], [1.265, 2.792, 19.066], [-2.975, 9.67, 19.004], [-1.627, 6.965, 19.04], [2.56, 5.602, 19.162], [-5.801, 8.377, 19.014], [0.665, 7.01, 21.091], [0.826, 1.486, 21.062], [-3.497, 8.222, 20.817], [-0.592, 4.209, 21.18], [-4.518, 11.071, 21.164], [-4.85, 5.604, 21.117]]}, "structure_relaxed_in_r2scan": {"lattice_angstrom": [[4.154, 4.154, 0.0], [-8.308, 8.308, 0.0], [-3.477, 3.144, 38.93]], "species": ["Si", "Si", "Ca", "Ca", "Ca", "Si", "As", "Ca", "As", "Ca", "As", "Ca", "As", "Ca", "In", "In", "In", "In", "Ca", "As", "As", "As", "As", "Ga", "Ga", "Ga", "Ga", "As", "As", "As", "As", "In", "In", "In", "In", "As", "As", "As", "As", "Ga", "Ga", "Ga", "Ga", "As", "As", "As", "As", "In", "In", "In", "In", "As", "As", "As", "As", "Ga", "Ga", "Ga", "Ga", "As", "As", "As", "As", "In", "In", "In", "In", "As", "As", "As", "As", "Ga", "Ga", "Ga", "Ca", "As", "Ga", "As", "Ca", "Ca", "As", "As", "Si", "Ca", "Ca", "Ca", "Si", "Si", "Si", "Si", "Si", "Si", "Ca", "Ca", "Ca", "Si", "Si", "Si", "Ca", "Ca", "Ca", "Si", "Si", "Si", "Ca", "Ca", "Ca"], "cartesian_positions_angstrom": [[-3.505, 7.95, -16.01], [0.445, 0.96, -15.833], [-6.365, 6.607, -15.642], [1.666, 3.985, -15.659], [-1.796, 5.538, -15.444], [-0.977, 2.637, -14.754], [0.89, 7.039, -15.453], [-4.205, 8.345, -13.169], [-6.202, 6.135, -12.631], [0.102, 0.251, -12.833], [2.158, 2.366, -12.841], [-3.989, 4.162, -12.906], [-1.978, 6.379, -12.414], [0.044, 4.203, -12.288], [-6.173, 7.322, -10.264], [-2.121, 2.116, -10.465], [-6.17, 10.182, -10.243], [-2.152, 5.045, -10.063], [-2.094, 8.252, -9.986], [-4.188, 6.214, -8.707], [-0.044, 6.196, -8.696], [-4.04, 10.43, -8.709], [-0.038, 2.122, -8.703], [-0.017, 8.258, -7.242], [-4.158, 8.338, -7.257], [0.005, 0.052, -7.324], [0.034, 4.15, -7.288], [-2.093, 8.308, -5.904], [-6.237, 8.316, -5.935], [2.105, 4.156, -5.92], [-2.07, 4.151, -5.933], [-2.077, 6.231, -4.323], [-6.231, 6.231, -4.323], [2.077, 2.077, -4.323], [2.077, 6.231, -4.323], [0.0, 6.231, -2.726], [-4.154, 6.231, -2.726], [-4.154, 10.385, -2.726], [0.0, 2.077, -2.726], [0.0, 8.308, -1.363], [-4.154, 8.308, -1.363], [0.0, 0.0, -1.363], [0.0, 4.154, -1.363], [-2.077, 8.308, 0.0], [-6.231, 8.308, 0.0], [2.077, 4.154, 0.0], [-2.077, 4.154, 0.0], [-2.077, 6.231, 1.597], [-6.231, 6.231, 1.597], [2.077, 2.077, 1.597], [2.077, 6.231, 1.597], [0.0, 6.231, 3.195], [-4.154, 6.231, 3.195], [-4.154, 10.385, 3.195], [0.0, 2.077, 3.195], [0.0, 8.308, 4.557], [-4.154, 8.308, 4.557], [0.0, 0.0, 4.557], [0.0, 4.154, 4.557], [-2.077, 8.309, 5.967], [-6.193, 8.199, 5.909], [2.083, 4.18, 5.877], [-2.117, 4.202, 5.934], [-6.085, 10.346, 7.344], [1.958, 6.25, 7.493], [-2.12, 6.254, 7.63], [-6.051, 6.192, 7.658], [0.085, 2.044, 8.769], [-4.11, 10.459, 9.089], [-0.046, 6.317, 9.171], [-4.121, 6.267, 9.543], [0.073, 4.026, 10.155], [-0.167, 0.151, 10.243], [-4.456, 8.517, 10.528], [-1.668, 6.016, 11.518], [1.971, 4.588, 11.586], [-1.273, 2.761, 11.874], [-6.573, 8.427, 11.891], [-5.148, 5.774, 12.487], [-4.751, 10.991, 12.963], [-3.287, 8.173, 13.004], [-3.292, 3.602, 13.127], [0.462, 1.612, 13.3], [2.287, 5.693, 14.823], [-5.841, 8.347, 14.92], [-1.445, 7.046, 15.042], [-2.939, 9.69, 15.02], [1.252, 2.841, 15.13], [-2.887, 4.442, 15.331], [0.75, 7.047, 17.102], [0.724, 1.46, 17.049], [-3.414, 8.402, 16.992], [-0.523, 4.182, 17.11], [-4.758, 11.15, 16.977], [-4.752, 5.641, 17.147], [-2.945, 4.166, 19.084], [1.26, 2.775, 19.058], [-2.979, 9.681, 18.992], [-1.623, 6.964, 19.05], [2.55, 5.592, 19.155], [-5.81, 8.366, 19.016], [0.692, 7.019, 21.1], [0.792, 1.489, 21.042], [-3.497, 8.231, 20.802], [-0.593, 4.227, 21.183], [-4.526, 11.08, 21.179], [-4.846, 5.63, 21.111]]}}], "notes_on_the_results": {"why_null": "Values of interface_energy_J_per_m2 and interface_energy_with_no_reservoir_J_per_m2 that aren't known to be sound are left out.", "notes": ["in cells 1 and 2 the two interfaces together are rich in the semiconductor's anions, as the search could choose among a face's endings and add atoms; a real contact with fewer to draw on could have another barrier", "at electron barriers under 0.17 eV the Fermi level is inside r²SCAN's own conduction band, whose electrons may hold the barrier up", "in all of its cells the two crystals have mixed, so the interface isn't abrupt: the barrier there is that of the mixed layer found, and not of the contact's own crystal and face, and the interface energy includes the heat of that reaction, as far as this thin cell and short search let it go", "the search could add or remove atoms at the chemical potentials given, as if from a reservoir", "along (001) this ordered alloy is a stack of pure planes, and the search tried only three of each face's four endings, so which parent compound's layer meets the contact, and a surplus of up to a plane, may come from that limit or from only a slight preference", "the calculated gap is 0.2 to 0.4 eV narrower than the measured one"]}, "run_times": ["structure search with the learned potential PET-MAD, 4 runs (106 to 136 atoms): 486 to 664 s each on 16 vCPUs (AMD EPYC).", "r²SCAN relaxation in our DFT code, 2 runs (107 to 113 atoms): 156 to 163 s each on 16 vCPUs (AMD EPYC, Intel Xeon).", "r²SCAN single point in our DFT code (113 atoms): 475 s on 16 vCPUs (Intel Xeon).", "r²SCAN single point in our DFT code (107 atoms): 87 s on 16 vCPUs (AMD EPYC)."]}